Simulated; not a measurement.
{"formula": "KGd2NbO6", "space_group": "C2/m", "property": "Mössbauer parameters", "of": {"nucleus": "155Gd"}, "method": {"name": "r²SCAN", "program": "dft", "known_error": "In our tests its isomer shifts missed 17 measured ones by 0.02 mm/s on average, of a range of 0.7."}, "notes": ["The parameters are for atoms at rest. Velocities are for the γ ray of 86.5 keV. The coupling is eQVzz, for the ground level's tabulated quadrupole moment Q of +1270 mb (Stone, IAEA, INDC(NDS)-0833, 2021). A site's number counts its element's sites in the structure's order.", "The isomer shift is against a source in SmPd₃, from the density at the nucleus by a straight line that is fitted to the measured shifts of 17 sites. Thirteen of those sites are in closely related silicides, and none is in an oxide. In our tests on three metals, Vzz was 0.4 to 1.6 times the measured one.", "Spin–orbit coupling is left out, which can move the gradients at and beside Gd. In our tests it moved some heavy elements' by next to nothing, and Bi's in Bi₂Se₃ by over half.", "The gradients are those of the magnetic state, whose order, uneven filling of the orbitals or slight distortion can give a site a gradient or an asymmetry that the structure's symmetry forbids.", "Where the asymmetry is near 1, the signs and Vzz's axis say little.", "The remaining notes are on the crystal's structure and ground state.", "In a wide-gap oxide of Ti, V, Nb, Ta, Mo or W, the gap in r²SCAN is typically 0 to 15% below the measured edge of absorption, by our tests.", "r²SCAN can choose the wrong magnetic order, or give one to a crystal that really has none."], "structure": {"cell": {"a": 12.379, "b": 5.614, "c": 8.597, "beta": 105.76}, "sites": [["K", "4i", 0.1156, 0, 0.4775], ["Gd", "4i", 0.1283, 0, 0.9307], ["Gd", "4i", 0.4126, 0, 0.7993], ["Nb", "4i", 0.3408, 0, 0.2971], ["O", "4g", 0, 0.2501, 0], ["O", "4i", 0.328, 0, 0.5051], ["O", "8j", 0.0476, 0.2648, 0.7111], ["O", "8j", 0.2333, 0.2366, 0.1659]], "relaxed_in": "r²SCAN", "starting_structure": "a guess, made by putting other elements into another crystal's structure, and relaxing or resizing it with learned potentials"}, "values": {"sites": {"Gd1": {"isomer_shift_mm_per_s": 0.58, "quadrupole_coupling_mm_per_s": 1.07, "Vzz_1e21_V_per_m2": 2.44, "asymmetry": 0.94, "Vzz_axis": "at 69° to its shortest bond (to O)"}, "Gd2": {"isomer_shift_mm_per_s": 0.54, "quadrupole_coupling_mm_per_s": -1.72, "Vzz_1e21_V_per_m2": -3.91, "asymmetry": 0.8, "Vzz_axis": "at 46° to its shortest bond (to O)"}}, "mean_isomer_shift_mm_per_s": 0.56}, "ground_state": {"method": "r²SCAN", "program": "dft", "energy_above_hull_meV_per_atom": 0, "magnetic_order": "antiferromagnetic"}, "notes_on_the_results": {"notes": ["No hyperfine field is given, since in our tests at Eu and Gd its contact part was 3 to 8 times the whole measured field."]}, "run_times": {"this_property": ["r²SCAN single point with electric field gradients (20 atoms, 162 k-points, spin-polarised): 81 s on 16 vCPUs (Intel Xeon)."]}}